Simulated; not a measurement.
{"formula": "K2MoCl2F4", "space_group": "C2/m", "property": "effective masses", "method": {"name": "r²SCAN+U without spin–orbit coupling or phonons, as the bare bands' conductivity masses, averaged over each edge's carriers at 300 K", "program": "The DFT code and BoltzTraP2 26.3.1"}, "notes": ["A carrier's mass is the harmonic mean over directions.", "The distance to the next band is the least at one k-point, among the states within 0.1 eV of the edge.", "A density-of-states mass is that of one band with both spins which would hold as many carriers.", "The moments are held in their order, which a real crystal may have lost at 300 K. Another order, even of nearly the same energy, can halve or double a heavy mass.", "Values are capped at 50 mₑ. A heavier mass is only rough, and the interpolation's noise can make it far too light.", "These masses can depend strongly on the U, and with the same U two codes differed by a quarter in one of our tests. Real carriers in such a crystal may hop as small polarons, which are left out.", "Coordinates of k are in the reciprocal axes of the conventional cell.", "The remaining notes are on the crystal's structure and ground state.", "The gap in r²SCAN+U may be too narrow, but a U on Mo or W can also open a gap in a crystal that is really a metal.", "r²SCAN+U can choose the wrong magnetic order, or give one to a crystal that really has none."], "caution": "Some of these results are doubtful; see the notes after them.", "values": {"electron_mass_mₑ": 19, "electron_masses_by_direction_mₑ": {"along b": 7.2, "along a": "over 50", "normal to the ab plane": "over 50"}, "electron_density_of_states_mass_mₑ": 11, "effective_density_of_conduction_states_at_300_K_per_cm3": 8.7e+20, "conduction_bottom_at": "Γ", "distance_to_the_next_conduction_band_of_its_spin_eV": 2.14, "distance_to_the_conduction_bottom_of_the_other_spin_eV": 1.06, "hole_mass_mₑ": 9.7, "hole_masses_by_direction_mₑ": {"at 21° from the normal to the ab plane": 4.5, "along b": 14, "at 6° from [10−1]": "over 50"}, "hole_density_of_states_mass_mₑ": 8.0, "effective_density_of_valence_states_at_300_K_per_cm3": 5.7e+20, "valence_top_at": "zone-boundary point k = (1, 0, 0)", "distance_to_the_next_valence_band_of_its_spin_eV": 0.0, "distance_to_the_valence_top_of_the_other_spin_eV": 1.3}, "structure": {"cell": {"a": 11.187, "b": 5.874, "c": 7.429, "beta": 110.65}, "sites": [["K", "4i", 0.2559, 0, 0.7833], ["Mo", "2a", 0, 0, 0], ["Cl", "4i", 0.1588, 0, 0.3254], ["F", "8j", 0.0993, 0.2307, 0.9295]], "relaxed_in": "r²SCAN+U (U = 2.7 eV on Mo)", "starting_structure": "a calculated one, made by putting other elements into a structure from the Materials Project or the Crystallography Open Database and relaxing it with the learned potential PET-OMat"}, "ground_state": {"method": "r²SCAN+U", "program": "dft", "energy_above_hull_meV_per_atom": 0, "magnetic_order": "ferromagnetic", "kind_of_order_is_decided_in_this_method": false}, "notes_on_the_results": {"notes": ["Electrons, whose edge lies at Γ: 7.16 mₑ along b, 67 along a and 7800 normal to the ab plane, with a harmonic mean of 19.4. Their density-of-states mass, that of one band with both spins which would hold as many carriers as all their valleys do, is 10.7 mₑ. At the edge's own wavevector, the next band of its spin lies 2.18 eV higher. Among the states within 0.1 eV of the edge, that vertical distance falls to about 2.14 eV. The other spin's edge lies about 1.06 eV higher.", "Holes, whose edge lies at the zone-boundary point k = (1, 0, 0): 4.47 mₑ at 21° from the normal to the ab plane, 13.9 along b and 75 at 6° from [10−1], with a harmonic mean of 9.71. Their density-of-states mass, that of one band with both spins which would hold as many carriers as all their valleys do, is 8.00 mₑ. At the edge's own wavevector, the next band of its spin lies 0.17 eV lower. Among the states within 0.1 eV of the edge, that vertical distance falls to zero. The other spin's edge lies about 1.30 eV lower.", "The remaining notes are on the crystal's structure and ground state.", "The crystal's relaxation moved far from the starting structure.", "The magnetic order is undecided, since the lowest states are too close to rank with confidence.", "The gap depends on the order: in r²SCAN+U and on the same k-points, another state, with opposed spins and no net moment, has a gap that is 0.06 eV wider."], "on_the_method": {"known_error": "We have no test on magnets or on bands as narrow as its electrons' and holes', whose masses depend strongly on the functional and the U, and whose real carriers often hop as small polarons."}}, "run_times": {"this_property": ["r²SCAN+U single point with band energies, 5 runs (9 atoms, 200 k-points, spin-polarised): from 13 s (bands at 116 k-points) to 21 s (bands at 320 k-points) on 16 vCPUs (Intel Xeon), summing to 84 s.", "BoltzTraP2, band interpolation and Boltzmann transport (9 atoms, 3 bands, 440 irreducible k-points): 4 s on 4 vCPUs (AMD EPYC).", "Together these used 23 vCPU-minutes."]}}